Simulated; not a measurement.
{"formula": "GdAlO3", "space_group": "Pm-3m", "property": "lattice thermal conductivity", "of": {"temperature_K": 300}, "method": {"name": "harmonic phonons by finite displacements in r²SCAN", "program": "Our DFT code for the forces and phonopy 4.13 for the interpolation, with our own scripts for the force constants and sums", "known_error": "In our tests of r²SCAN, 11 of 136 crystals with a measured structure had an imaginary mode, and in 7 crystals whose lowest mode was at 20i to 73i cm⁻¹, VASP's lay within 9 cm⁻¹ of it."}, "notes": ["The remaining notes are on the crystal's structure and ground state.", "The gap in r²SCAN is typically 20 to 30% too narrow, by our tests.", "r²SCAN can choose the wrong magnetic order, or give one to a crystal that really has none."], "caution": "Some of these results are doubtful; see the notes after them.", "values": {"conductivity_W_per_m_K": null}, "structure": {"cell": {"a": 3.705}, "sites": [["Gd", "1a", 0, 0, 0], ["Al", "1b", 0.5, 0.5, 0.5], ["O", "3c", 0, 0.5, 0.5]], "relaxed_in": "r²SCAN", "starting_structure": "a calculated one from the Materials Project"}, "ground_state": {"method": "r²SCAN", "program": "our DFT code", "energy_above_hull_meV_per_atom": 70, "magnetic_order": "antiferromagnetic"}, "notes_on_the_results": {"notes": ["No conductivity was calculated, since the Boltzmann equation needs every phonon to be real.", "There are imaginary modes at 3 of the 6 wavevectors that were calculated. The lowest calculated mode is 249i cm⁻¹ at R. It has 100% of its kinetic energy on O. O moves furthest. So the crystal would distort at 0 K, unless zero-point motion prevents it. Heat can make such a structure stable, which harmonic phonons can't show.", "The remaining notes are on the crystal's structure and ground state.", "The crystal lies 70 meV per atom above another structure of this formula, a measured one (COD 2014561) in space group Pnma."]}, "run_times": {"this_property": ["Our DFT code, r²SCAN single point (10 atoms, 256 k-points, spin-polarised): 12 s on 4 vCPUs (AMD EPYC).", "Our DFT code, r²SCAN single point, 15 runs (spin-polarised): from 9 s (10 atoms, 256 k-points) to 46 s (40 atoms, 64 k-points) on 16 vCPUs, summing to 6.3 min.", "Our DFT code, PBEsol single point, 2 runs (10 atoms, spin-polarised): 5 s (5×5×5 k-mesh) and 5 s (7×7×7 k-mesh) on 4 vCPUs (AMD EPYC).", "Our DFT code, PBEsol relaxation (10 atoms, 5×5×5 k-mesh, spin-polarised, 6 steps): 8 s on 4 vCPUs (Intel Xeon).", "Our DFT code, PBEsol single point with band energies, 2 runs (10 atoms, 7×7×7 k-mesh, spin-polarised): 6 s (bands at 5 k-points) and 9 s (bands at 30 k-points) on 4 vCPUs.", "Our DFT code, PBEsol DFPT permittivity and Born charges with their ground state (10 atoms, 5×5×5 k-mesh, further k-points of its own for the field's response, spin-polarised): 20 s on 4 vCPUs (AMD EPYC).", "phonopy, phonon spectrum and thermal properties from given force constants (5 atoms): 2 s on 4 vCPUs (Intel Xeon).", "phonopy, phonon density of states from given force constants (5 atoms): 2 s on 4 vCPUs (Intel Xeon).", "Together these used 1.7 vCPU-hours."]}}